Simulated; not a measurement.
{"formula": "MgIn2S4", "space_group": "Imma", "property": "an insulator's optical gap, which is its quasiparticle gap less the exciton's binding", "method": {"name": "G₀W₀ with the Wannier–Mott model, starting from the crystal as relaxed in r²SCAN", "program": "dft", "as_run": ["Optical gap by G₀W₀, with the Wannier–Mott model in place of the Bethe–Salpeter equation, in the DFT code, from r²SCAN's states on its structure from r²SCAN. Spin–orbit coupling, phonons and the ions' screening are left out."], "by_quantity": ["optical gap: G₀W₀ and the Wannier–Mott model, for the lowest exciton, which may be dark or indirect; with the binding by the Wannier–Mott model"], "in_general": "The lowest singlet exciton's binding energy is taken off G₀W₀'s gap from r²SCAN, which copper can make 1 eV too low. Spin–orbit coupling, phonons and the ions' screening are left out. The result missed 45 measured optical gaps above 3 eV by 0.4 eV on average, against HSE06's 0.8. It was 0.3 eV too high in d⁰ and f⁰ oxides under 5 eV, probably partly because our basis is incomplete, and averaged 0.3 too low above 5 eV. The DFT code calculates the quasiparticle levels and solves the equation. Our own scripts extrapolate both in k-points and basis, subtract the binding from the gap, and use the Wannier–Mott formula for an exciton that is too wide.", "caveats": ["No parameter was fitted to measurement, but r²SCAN is G₀W₀'s usual start here because it came nearest to measured gaps in tests, which may have included this crystal.", "The real crystal is a cubic spinel that is mostly inverse, with Mg and In mixed on the octahedral sites. This is an ordered model of the wholly inverse one, in Imma, whose a and b axes lie at 45° to the cube's."]}, "notes": ["Optical gap by G₀W₀, with the Wannier–Mott model in place of the Bethe–Salpeter equation, in the DFT code, from r²SCAN's states on its structure from r²SCAN. Spin–orbit coupling, phonons and the ions' screening are left out."], "structure": {"cell": {"a": 7.662, "b": 7.579, "c": 10.729}, "sites": [["Mg", "4a", 0, 0, 0], ["In", "4c", 0.25, 0.25, 0.25], ["In", "4e", 0, 0.25, 0.6152], ["S", "8h", 0, 0.0121, 0.2417], ["S", "8i", 0.2283, 0.25, 0.0083]], "relaxed_in": "r²SCAN", "starting_structure": "a guess, made by putting its elements into the structure of NiFe2O4 from the Materials Project"}, "values": {"optical_gap_by_G₀W₀_and_the_Wannier–Mott_model_in_eV": "2.22 (with the binding by the Wannier–Mott model)", "energy_of_the_lowest_direct_exciton_by_G₀W₀_and_the_Wannier–Mott_model_in_eV": 2.24, "excess_of_the_least_direct_gap_over_the_band_gap_by_G₀W₀_before_the_exciton_in_eV": 0.02, "binding_energy_of_the_exciton_that_the_optical_gap_counts_in_eV": "0.05 (by the Wannier–Mott model)", "band_gap_by_G₀W₀_before_the_exciton_in_eV": 2.27, "is_found_to_have_a_dark_or_weak_lowest_exciton_with_no_bright_line_within_0.4_eV_(counted_as_no_if_its_brightness_isn't_calculated)": false}, "notes_on_the_results": {"notes": ["Band gap by G₀W₀: 2.27 eV, indirect, from a point near k = (0, 0.5, 0) to Γ. The least direct gap is 2.29 eV, at Γ. Other k-points, in another valley or along a flat band, lie so near an edge in energy that whether the gap is direct is too close to tell. Taken at face value, the valence band is 0.02 eV lower at Γ than at a point near k = (0, 0.5, 0). In r²SCAN the valence-band top is at Γ, where G₀W₀'s band is too near its own top to tell which is higher. Here k is in the reciprocal axes of the conventional cell.", "The bands' curvature at r²SCAN's least direct gap suggests an exciton with a radius of 26 Å, too wide for the equation's k-meshes, so the equation wasn't tried. The Wannier–Mott model stands in, with r²SCAN's masses and an electronic permittivity of 6.22 by perturbation theory. It gives a binding energy of 0.05 eV. The exciton's brightness isn't calculated.", "Optical gap: 2.22 eV, with a numerical error of about 0.06 eV. The binding energy is taken off the band gap, which lies a little under the least direct one.", "Spin–orbit coupling changes r²SCAN's gap by under 0.02 eV, which isn't included."], "on_the_method": {"caveats": ["The bands' curvature at r²SCAN's least direct gap suggests an exciton with a radius of 26 Å, too wide for the equation's k-meshes, so the equation wasn't tried. The Wannier–Mott model stands in, with r²SCAN's masses and an electronic permittivity of 6.22 by perturbation theory. It gives a binding energy of 0.05 eV."], "uncertainty_of_the_calculation": {"optical gap": "0.06 eV"}}}, "run_times": {"this_calculation": ["G₀W₀@r²SCAN quasiparticle energies with their ground state, 5 runs (14 atoms): from 7 s (1 k-point, 767 bands, 100 eV screening cutoff) to 26 s (16 k-points, 767 bands, 100 eV screening cutoff) on 4 vCPUs (AMD EPYC), summing to 84 s.", "G₀W₀@r²SCAN quasiparticle energies with their ground state, 2 runs (14 atoms): 30 s (32 k-points, 767 bands, 100 eV screening cutoff) and 35 s (1 k-point, 3,041 bands, 260 eV screening cutoff) on 16 vCPUs.", "r²SCAN single point with band energies, 3 runs (14 atoms, 3×3×3 k-mesh, bands at 1 k-point): 5 s each on 4 vCPUs (AMD EPYC), summing to 15 s.", "r²SCAN single point with band energies (14 atoms, 5×5×5 k-mesh, bands at 53 k-points): 8 s on 16 vCPUs (AMD EPYC).", "r²SCAN DFPT permittivity and Born charges with their ground state (14 atoms, 72 k-points, 320-point k-mesh for the field's response in a reduced basis, 640-point k-mesh for the sum of the electric susceptibility): 4.8 min on 16 vCPUs (AMD EPYC).", "r²SCAN+SOC single point with band energies (14 atoms, 3×3×3 k-mesh, with a search for the band edges over many further k-points): 12 s on 16 vCPUs (AMD EPYC).", "Together these used 1.8 vCPU-hours."]}}